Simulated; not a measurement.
{"material": "I4/mmm Hf₃Te₂(001) on R-3c Zr₃O(10-11)", "family": "joints between two conductors", "design": {"substrate": "Zr3O", "film": "Hf3Te2", "fit": 1}, "method": "One abrupt interface between two stoichiometric slabs in vacuum, at 0 K, with the film strained to the substrate. Indices are on the axes of each space group's standard setting. Each crystal was relaxed beforehand in r²SCAN+rVV10 in VASP. The learned potential PET-MAD ranked its faces and endings, and with D3 chose the arrangement, and but for magnetic metals and some other magnets set the film's thinning and inner displacements and each slab's far face, which DFT holds as they are. r²SCAN+rVV10 in our DFT code (PAW, 480 eV, dipole correction) relaxed up to 6 Å on each side of the interface, and the same atoms of each slab alone, for up to three pairs of endings. The values are those of the pair with the highest work of separation less the cost of its two cuts, which is the potential's less what the bare slabs gain in DFT.", "check_against_measurements": {"summary": "The works were compared with published values for 30 pairs. The 6 pairs of solid elements, whose values rest on estimated surface energies, were 0.27 J/m² off (root mean square), but the 24 of a metal on a carbide, nitride or boride, mostly measured as liquid drops and then raised by 28% (the median by which the solid metals' calculated surface energies exceed their liquids' measured surface tensions), were 1.3 J/m² too high on average, and their differences hardly beat predicting none (1.15 against 1.26 J/m²). The work functions of 41 faces, nearly all of elements, were 0.31 eV off, and 0.11 eV too low on average. Works between other compounds, and the distance, are unchecked. About a fifth of the library was added after this comparison: most of its magnets, ordered alloys and semimetals, every crystal of over 24 atoms, and those with Pr, Nd or a noble gas.", "properties": {"work of separation": {"bar": "missed, with an error in a change of 1.18 J/m², against a bar of 0.45 and 1.44 for predicting no change", "least_change_taken_as_resolved": "1.45 J/m²"}, "contact potential": {"bar": "missed, with an error in a change of 0.41 eV, against a bar of 0.30 and 0.82 for predicting no change", "least_change_taken_as_resolved": "0.45 eV"}}}, "warnings": ["Nothing tests how far the two crystals would react in time, or whether this interface could be grown. Other faces, endings or oxygen contents can give very different values."], "substrate": {"formula": "Zr3O", "space_group": "R-3c", "lattice_lengths_A": [5.644, 5.644, 15.541], "face": "(10-11)", "cells_in_the_ending": 1, "outer_planes_before_relaxing": "Zr, Zr at 0.7 Å, O at 1.2 Å, Zr at 1.6 Å", "on_the_relaxed_bare_face": "each element's outermost atom lies at a depth of 0.0 Å for Zr and 0.9 Å for O", "bare_work_function_eV": 3.21}, "film": {"formula": "Hf3Te2", "space_group": "I4/mmm", "lattice_lengths_A": [3.68, 3.68, 18.276], "face": "(001)", "cells_in_the_ending": 1, "outer_planes_before_relaxing": "Te, Hf at 1.3 Å", "on_the_relaxed_bare_face": "each element's outermost atom lies at a depth of 0.0 Å for Te and 1.3 Å for Hf", "note": "The lattice lengths are the unstrained crystal's, and the bare levels the strained film's.", "bare_work_function_eV": 4.06}, "fit": "9 cells of Hf₃Te₂(001) on 4 of Zr₃O(10-11), with [100] along [10-1-2], in 122.6 Å² and 170 atoms; the film is strained by +2.2% and −1.6% in the plane and +0.0% along its normal", "values": {"work_of_separation_J_per_m2": 1.45, "shortest_distance_across_A": 2.7, "contact_potential_eV": 0.86}, "standard_errors": {}, "definitions": {"work_of_separation_J_per_m2": "The energy to part the interface into two relaxed slabs, with the film still strained.", "shortest_distance_across_A": "The shortest distance between an atom of the substrate and one of the film.", "contact_potential_eV": "The film's work function less the substrate's, on the bare faces that join."}, "search": ["the learned potential PET-MAD, with D3's dispersion, relaxed 30 placings of 3 pairs of endings, and has a work of separation of 1.56 J/m² for this one", "Zr₃O ends, before relaxing and in one cell of its face, in Zr, Zr at 0.7 Å, O at 1.2 Å, Zr at 1.6 Å", "Hf₃Te₂ ends, before relaxing and in one cell of its face, in Te, Hf at 1.3 Å"], "other_endings": ["in the same DFT with Zr₃O ending in Zr, O at 0.4 Å, Zr at 0.9 Å, Zr at 1.6 Å, which ranks 0.33 J/m² behind: contact potential +0.95 eV and work of separation 1.13 J/m², with a bare work function of 3.11 eV for Zr₃O and Te–Zr nearest across (its joined cell's furthest atom, of Zr, moved 0.43 Å)", "in the same DFT with Zr₃O ending in O, Zr at 0.4 Å, Zr at 1.2 Å, Zr at 1.9 Å, which ranks 0.58 J/m² behind: contact potential +0.37 eV and work of separation 1.02 J/m², with a bare work function of 3.69 eV for Zr₃O and Te–Zr nearest across (its joined cell's furthest atom, of O, moved 1.63 Å; less sure, for a rearranged joined cell)"], "bonding": "shortest distance across 2.70 Å (Te–Zr, the film's atom first); contacts within 1.17 times their covalent radii and 0.7 Å of both atoms' shortest: Te–Zr 16.3 per nm² at 2.70–3.66 Å, Hf–Zr 0.8 per nm² at 3.36 Å", "structure": {"cell_A": [[0.0, 10.861, 0.0], [-11.287, 0.0, 0.0], [0.0, 0.0, 40.96]], "symbols": "Zr O Zr Zr Zr O Zr Zr Zr O Zr Zr Zr O Zr Zr Zr O Zr Zr Zr O Zr Zr Zr O Zr Zr Zr O Zr Zr Zr O Zr Zr Zr O Zr Zr Zr O Zr Zr Zr O Zr Zr Zr O Zr Zr Zr O Zr Zr Zr O Zr Zr Zr O Zr Zr Zr O Zr Zr Zr O Zr Zr Zr O Zr Zr Zr O Zr Zr Te Hf Hf Hf Te Te Hf Hf Hf Te Te Hf Hf Hf Te Te Hf Hf Hf Te Te Hf Hf Hf Te Te Hf Hf Hf Te Te Hf Hf Hf Te Te Hf Hf Hf Te Te Hf Hf Hf Te Te Hf Hf Hf Te Te Hf Hf Hf Te Te Hf Hf Hf Te Te Hf Hf Hf Te Te Hf Hf Hf Te Te Hf Hf Hf Te Te Hf Hf Hf Te Te Hf Hf Hf Te Te Hf Hf Hf Te", "substrate_atoms": 80, "positions_from_the_learned_potential_A": [[-1.05, 0.13, 6.68], [-5.67, 4.53, 6.9], [-1.7, 3.26, 7.31], [-3.7, 0.75, 8.02], [-4.64, 3.66, 8.74], [-2.79, 2.5, 9.16], [-0.98, 1.28, 9.59], [-7.56, 4.24, 10.32], [-3.78, 1.76, 11.08], [-5.64, 0.52, 11.49], [-4.69, 4.72, 11.95], [-6.53, 2.28, 12.63], [-7.53, 5.22, 13.49], [-5.62, 4.0, 13.86], [-3.78, 2.73, 14.3], [-1.87, 0.28, 15.02], [-6.52, 3.21, 15.74], [-2.75, 2.02, 16.14], [-4.45, 0.68, 16.78], [-3.69, 3.78, 17.25], [-3.87, 5.56, 6.68], [-8.49, 9.96, 6.9], [-4.52, 8.69, 7.31], [-6.52, 6.18, 8.02], [-7.46, 9.09, 8.74], [-5.61, 7.93, 9.16], [-3.8, 6.71, 9.59], [-10.39, 9.67, 10.32], [-6.6, 7.19, 11.08], [-8.47, 5.95, 11.49], [-7.49, 10.17, 11.92], [-9.35, 7.7, 12.57], [-10.34, 10.64, 13.45], [-8.44, 9.43, 13.76], [-6.59, 8.15, 14.22], [-4.7, 5.75, 15.04], [-9.34, 8.59, 15.57], [-5.6, 7.55, 16.15], [-7.22, 6.11, 16.82], [-6.91, 9.14, 17.1], [-6.69, 0.13, 6.68], [-0.03, 4.53, 6.9], [-7.34, 3.26, 7.31], [-9.35, 0.75, 8.02], [-10.29, 3.66, 8.74], [-8.43, 2.5, 9.16], [-6.62, 1.28, 9.59], [-1.92, 4.24, 10.32], [-9.42, 1.76, 11.08], [-0.0, 0.52, 11.49], [-10.32, 4.71, 11.9], [-0.92, 2.24, 12.64], [-1.86, 5.15, 13.39], [-11.28, 3.95, 13.79], [-9.43, 2.7, 14.21], [-7.48, 0.29, 14.97], [-0.88, 3.2, 15.74], [-8.34, 2.07, 16.06], [-9.95, 0.68, 16.74], [-9.36, 3.85, 17.0], [-9.51, 5.56, 6.68], [-2.85, 9.96, 6.9], [-10.16, 8.69, 7.31], [-0.88, 6.18, 8.02], [-1.82, 9.09, 8.74], [-11.25, 7.93, 9.16], [-9.45, 6.71, 9.59], [-4.74, 9.67, 10.32], [-0.96, 7.19, 11.08], [-2.82, 5.95, 11.49], [-1.87, 10.16, 11.93], [-3.72, 7.68, 12.66], [-4.67, 10.64, 13.44], [-2.81, 9.42, 13.85], [-0.95, 8.16, 14.14], [-10.37, 5.69, 14.9], [-3.77, 8.68, 15.76], [-11.14, 7.42, 16.04], [-1.68, 6.19, 16.4], [-0.72, 9.17, 16.99], [-11.11, 0.45, 34.28], [-1.7, 9.5, 32.97], [-11.11, 0.45, 31.28], [-1.71, 9.5, 29.59], [-11.11, 0.45, 28.28], [-1.71, 9.5, 25.18], [-11.11, 0.45, 23.87], [-1.69, 9.5, 22.26], [-11.13, 0.41, 20.54], [-9.25, 2.17, 19.27], [-11.11, 4.07, 34.28], [-1.7, 2.26, 32.97], [-11.11, 4.07, 31.28], [-1.71, 2.26, 29.59], [-11.11, 4.07, 28.28], [-1.71, 2.26, 25.18], [-11.11, 4.07, 23.87], [-1.65, 2.29, 22.18], [-11.08, 4.08, 20.53], [-9.29, 5.93, 19.06], [-11.11, 7.69, 34.28], [-1.7, 5.88, 32.97], [-11.11, 7.69, 31.28], [-1.71, 5.88, 29.59], [-11.11, 7.69, 28.28], [-1.71, 5.88, 25.18], [-11.11, 7.69, 23.87], [-1.67, 5.85, 22.2], [-11.13, 7.7, 20.52], [-9.36, 9.43, 18.88], [-7.34, 0.45, 34.28], [-9.23, 9.5, 32.97], [-7.35, 0.45, 31.28], [-9.23, 9.5, 29.59], [-7.35, 0.45, 28.28], [-9.23, 9.5, 25.18], [-7.35, 0.45, 23.87], [-9.19, 9.46, 22.1], [-7.34, 0.35, 20.41], [-5.51, 2.28, 19.11], [-7.34, 4.07, 34.28], [-9.23, 2.26, 32.97], [-7.35, 4.07, 31.28], [-9.23, 2.26, 29.59], [-7.35, 4.07, 28.28], [-9.23, 2.26, 25.18], [-7.35, 4.07, 23.87], [-9.19, 2.23, 22.17], [-7.37, 4.1, 20.41], [-5.35, 5.85, 19.13], [-7.34, 7.69, 34.28], [-9.23, 5.88, 32.97], [-7.35, 7.69, 31.28], [-9.23, 5.88, 29.59], [-7.35, 7.69, 28.28], [-9.23, 5.88, 25.18], [-7.35, 7.69, 23.87], [-9.17, 5.92, 22.12], [-7.31, 7.72, 20.32], [-5.19, 9.55, 19.23], [-3.58, 0.45, 34.28], [-5.47, 9.5, 32.97], [-3.58, 0.45, 31.28], [-5.47, 9.5, 29.59], [-3.59, 0.45, 28.28], [-5.47, 9.5, 25.18], [-3.59, 0.45, 23.87], [-5.5, 9.5, 22.17], [-3.59, 0.58, 20.65], [-1.67, 2.28, 19.16], [-3.58, 4.07, 34.28], [-5.47, 2.26, 32.97], [-3.58, 4.07, 31.28], [-5.47, 2.26, 29.59], [-3.59, 4.07, 28.28], [-5.47, 2.26, 25.18], [-3.59, 4.07, 23.87], [-5.57, 2.26, 22.15], [-3.61, 4.02, 20.62], [-1.74, 5.84, 19.26], [-3.58, 7.69, 34.28], [-5.47, 5.88, 32.97], [-3.58, 7.69, 31.28], [-5.47, 5.88, 29.59], [-3.59, 7.69, 28.28], [-5.47, 5.88, 25.18], [-3.59, 7.69, 23.87], [-5.55, 5.88, 22.15], [-3.59, 7.62, 20.64], [-1.86, 9.53, 19.43]], "relaxed_positions_A": [[-1.05, 0.13, 6.68], [-5.67, 4.53, 6.9], [-1.7, 3.26, 7.31], [-3.7, 0.75, 8.02], [-4.64, 3.66, 8.74], [-2.79, 2.5, 9.16], [-0.98, 1.28, 9.59], [-7.56, 4.24, 10.32], [-3.78, 1.76, 11.08], [-5.64, 0.52, 11.49], [-4.68, 4.72, 11.97], [-6.52, 2.27, 12.66], [-7.52, 5.2, 13.45], [-5.63, 3.99, 13.89], [-3.81, 2.73, 14.36], [-1.9, 0.25, 15.01], [-6.55, 3.22, 15.78], [-2.77, 2.02, 16.17], [-4.4, 0.67, 16.86], [-3.67, 3.8, 17.3], [-3.87, 5.56, 6.68], [-8.49, 9.96, 6.9], [-4.52, 8.69, 7.31], [-6.52, 6.18, 8.02], [-7.46, 9.09, 8.74], [-5.61, 7.93, 9.16], [-3.8, 6.71, 9.59], [-10.39, 9.67, 10.32], [-6.6, 7.19, 11.08], [-8.47, 5.95, 11.49], [-7.49, 10.17, 11.93], [-9.35, 7.69, 12.6], [-10.33, 10.64, 13.44], [-8.44, 9.43, 13.78], [-6.62, 8.13, 14.24], [-4.74, 5.73, 15.04], [-9.34, 8.62, 15.6], [-5.61, 7.53, 16.15], [-7.22, 6.09, 16.87], [-6.86, 9.12, 17.1], [-6.69, 0.13, 6.68], [-0.03, 4.53, 6.9], [-7.34, 3.26, 7.31], [-9.35, 0.75, 8.02], [-10.29, 3.66, 8.74], [-8.43, 2.5, 9.16], [-6.62, 1.28, 9.59], [-1.92, 4.24, 10.32], [-9.42, 1.76, 11.08], [0.0, 0.52, 11.49], [-10.32, 4.71, 11.9], [-0.92, 2.23, 12.65], [-1.84, 5.16, 13.4], [-11.28, 3.94, 13.8], [-9.43, 2.71, 14.21], [-7.48, 0.28, 14.98], [-0.88, 3.17, 15.74], [-8.36, 2.07, 16.09], [-9.93, 0.65, 16.76], [-9.4, 3.81, 17.04], [-9.51, 5.56, 6.68], [-2.85, 9.96, 6.9], [-10.16, 8.69, 7.31], [-0.88, 6.18, 8.02], [-1.82, 9.09, 8.74], [-11.25, 7.93, 9.16], [-9.45, 6.71, 9.59], [-4.74, 9.67, 10.32], [-0.96, 7.19, 11.08], [-2.82, 5.95, 11.49], [-1.87, 10.15, 11.92], [-3.72, 7.66, 12.68], [-4.67, 10.64, 13.44], [-2.82, 9.4, 13.86], [-0.95, 8.17, 14.16], [-10.35, 5.68, 14.89], [-3.75, 8.63, 15.76], [-11.15, 7.44, 16.04], [-1.66, 6.14, 16.39], [-0.72, 9.15, 17.03], [-11.12, 0.43, 34.35], [-1.72, 9.48, 33.03], [-11.12, 0.43, 31.35], [-1.72, 9.48, 29.65], [-11.13, 0.43, 28.34], [-1.72, 9.48, 25.25], [-11.13, 0.43, 23.94], [-1.71, 9.49, 22.29], [-11.14, 0.39, 20.52], [-9.26, 2.17, 19.31], [-11.12, 4.05, 34.35], [-1.72, 2.24, 33.03], [-11.12, 4.05, 31.35], [-1.72, 2.24, 29.65], [-11.13, 4.05, 28.34], [-1.72, 2.24, 25.25], [-11.13, 4.05, 23.94], [-1.66, 2.27, 22.24], [-11.09, 4.07, 20.55], [-9.3, 5.9, 19.1], [-11.12, 7.67, 34.35], [-1.72, 5.86, 33.03], [-11.12, 7.67, 31.35], [-1.72, 5.86, 29.65], [-11.13, 7.67, 28.34], [-1.72, 5.86, 25.25], [-11.13, 7.67, 23.94], [-1.69, 5.85, 22.25], [-11.15, 7.68, 20.52], [-9.36, 9.42, 18.91], [-7.36, 0.43, 34.35], [-9.24, 9.48, 33.03], [-7.36, 0.43, 31.35], [-9.25, 9.48, 29.65], [-7.37, 0.43, 28.34], [-9.25, 9.48, 25.25], [-7.37, 0.43, 23.94], [-9.23, 9.47, 22.15], [-7.35, 0.33, 20.42], [-5.51, 2.28, 19.15], [-7.36, 4.05, 34.35], [-9.24, 2.24, 33.03], [-7.36, 4.05, 31.35], [-9.25, 2.24, 29.65], [-7.37, 4.05, 28.34], [-9.25, 2.24, 25.25], [-7.37, 4.05, 23.94], [-9.22, 2.21, 22.23], [-7.38, 4.1, 20.42], [-5.37, 5.84, 19.16], [-7.36, 7.67, 34.35], [-9.24, 5.86, 33.03], [-7.36, 7.67, 31.35], [-9.25, 5.86, 29.65], [-7.37, 7.67, 28.34], [-9.25, 5.86, 25.25], [-7.37, 7.67, 23.94], [-9.2, 5.9, 22.18], [-7.34, 7.71, 20.36], [-5.22, 9.54, 19.28], [-3.6, 0.43, 34.35], [-5.48, 9.48, 33.03], [-3.6, 0.43, 31.35], [-5.48, 9.48, 29.65], [-3.6, 0.43, 28.34], [-5.48, 9.48, 25.25], [-3.6, 0.43, 23.94], [-5.51, 9.5, 22.23], [-3.61, 0.57, 20.67], [-1.69, 2.27, 19.19], [-3.6, 4.05, 34.35], [-5.48, 2.24, 33.03], [-3.6, 4.05, 31.35], [-5.48, 2.24, 29.65], [-3.6, 4.05, 28.34], [-5.48, 2.24, 25.25], [-3.6, 4.05, 23.94], [-5.57, 2.24, 22.22], [-3.63, 4.0, 20.66], [-1.79, 5.79, 19.26], [-3.6, 7.67, 34.35], [-5.48, 5.86, 33.03], [-3.6, 7.67, 31.35], [-5.48, 5.86, 29.65], [-3.6, 7.67, 28.34], [-5.48, 5.86, 25.25], [-3.6, 7.67, 23.94], [-5.55, 5.86, 22.21], [-3.61, 7.62, 20.67], [-1.88, 9.53, 19.44]], "largest_force_eV_per_A": 0.045}, "run_times": ["structure search with the learned potential PET-MAD and D3 (170 atoms): 214 s on 16 vCPUs (Intel Xeon).", "r²SCAN+rVV10 relaxation of a slab in our DFT code, 7 runs (80 to 170 atoms): 110 to 2,070 s each on 16 vCPUs (AMD EPYC, Intel Xeon).", "r²SCAN+rVV10 single point of a slab in our DFT code, 3 runs (170 atoms): 427 to 713 s each on 60 vCPUs (AMD EPYC, Intel Xeon).", "r²SCAN+rVV10 single point of a slab in our DFT code, 4 runs (80 to 90 atoms): 82 to 139 s each on 16 vCPUs (AMD EPYC, Intel Xeon)."]}